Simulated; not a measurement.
{"property": "capture of carriers at a defect's level", "host": "diamond", "formula": "C", "space_group": "Fd-3m", "defect": "W on a site of C", "symbol": "W_C", "level": "(-2/-3)", "series": ["Capture at the levels of W_C in diamond", "Capture at the (-2/-3) level of W_C in diamond, alone and with a neighbouring defect", "Capture at the (-2/-3) level of defects on a site of C in diamond", "Capture at the (-2/-3) level of W on a group-IV site, in several hosts"], "method": "Every value is calculated by DFT, and not measured, in our plane-wave PAW DFT code. Each is under its method's name: the screened hybrid HSE06; DD-r²SCAN, which is r²SCAN with a share of 1/ε∞ = 0.173 of unscreened exact exchange; the middle-range hybrid HISS; or plain r²SCAN, whose gap is too narrow. The cell has 216 sites, on r²SCAN's lattice, with a shifted 2×2×2 k-mesh and smooth cutoffs centred on 390 eV (HSE06, DD-r²SCAN, HISS and r²SCAN). Each charge's start came from a search of many sites, shapes and spins in r²SCAN and HSE06. HSE06 relaxed those starts. To find two states that a downhill path joins, one charge's structure is then given the other charge and relaxed. Each method relaxed both states at those spins, and followed each along the line through the minima, with closed shells kept unpolarised. Lower electronic states were searched for at both minima's structures, and not at the other points. The points take a looser SCF tolerance than the default, which moved a test's energy by under 0.2 meV. Where the carrier leaves its orbital on the defect, the difference of the two curves is extended as a straight line. Levels have Kumagai and Oba's correction (Phys. Rev. B 89, 195205), and count from that method's own band edges. Cross-sections follow Alkauskas, Yan and Van de Walle (Phys. Rev. B 90, 075202), on each method's anharmonic curves. All take HSE06's electron–phonon coupling with the bands within 26 meV of the edge, uncorrected for the cell's charge, and a point charge's Sommerfeld factor at HSE06's harmonic mean mass. That analysis is by our own code. There is no spin–orbit coupling, dispersion term, vibrational entropy or narrowing of the gap by vibrations.", "lab_check": {"result": "This kind missed most of the marks that were set before it was compared with measurements. Only its levels passed. The figures are HSE06's, mostly for Si, Ge and GaN, and no gate oxide or silicon nitride was checked.", "levels": "Passed in HSE06 and DD-r²SCAN, and missed in the other two. 55 of 57 were found, and missed by 0.13 eV on average (10% of the gap), and by up to 0.67. DD-r²SCAN's missed by 0.13, HISS's by 0.18 and r²SCAN's by 0.28. Differences within a host missed by 0.14 eV, which is 90% of their mean size, though those over 0.2 eV had the right sign in 93% of pairs. The only three in oxides (Ga₂O₃ and ZnO) were all about 0.4 eV too shallow (34 to 71% of their depth). HSE06's gaps of GaN and AlN are 8% too narrow, and the other hybrids' 5 to 16% too wide. Oxides' gaps may be further off.", "relaxation_energies": "Missed. 20 were too large by 0.17 eV on average (53% of the measured mean), as an offset and not a factor, and the other hybrids' were larger still. In GaN about 0.07 eV of that comes from how the measured ones are defined. Changes within a host were good to 28%, and those over 0.1 eV had the right sign in 96% of pairs. Ten phonon energies were 37% too low, largely as they leave out the ions beyond the cell.", "light": "Missed. All 16 energies were too low, by 0.45 eV on average (17%; DD-r²SCAN's missed by 12% and HISS's by 11%) and by up to 1.3 in ZnO, though changes over 0.2 eV within a host all had the right sign. Ten widths in GaN were within 11% on average, but their order was unreliable.", "cross_sections": "Missed badly. 30 of 44 got a value. The 16 that release under three times their relaxation energy were off by a median factor of 10, and by up to 10⁵. The other 14 were off by a median factor of about 6,000, and by up to 10¹⁰ or more, nearly all too low, as were all 7 at attractive centres.", "barriers": "Missed. The cross-sections' own had a value for only 11, which missed by 0.02 eV on average, or as much as their size. Of the 16 classical barriers on the curves, 8 were under 0.1 eV, and the rest were 0.12 to 2.3 eV. So a high barrier or a small cross-section here doesn't show that the real capture is slow."}, "known_error": "A random sample, of 69 levels of 25 defects, was repeated in HSE06 in a cell about twice as large, at one k-point. In gaps over 2 eV the levels moved by 0.3% of the gap on average, the relaxation energies by 1.5% of their mean and the barriers by 5% of theirs. In narrower gaps those were 1.3%, 7% and 27%, the last mostly in a few cases. Cross-sections typically moved under twofold, but at worst by over 10⁵ (in Ge). By the later, fuller set of those repeats, about one in nine distances between the minima, and one in seven Huang–Rhys factors, moved by 10% or more. Searching 26 crossings in all coordinates changed their barriers by about 20% of their mean, and lowered 5 by over 0.1 eV. In a small cell, VASP's HSE06 repeated 172 sums of the two relaxation energies to 0.3% of their mean in the wider gaps, and to 0.5% in the narrower. In one more it ended in another electronic state, and was 55% higher. A barrier that rests on an extended curve is rough. Searching 47 defects again, with three times the random moves, found a state that was over 0.1 eV lower at 5 of their 154 stable charges (3%), all in oxides.", "definitions": "Q is the mass-weighted distance along the straight line from the higher charge's minimum (x = 0) to the lower's (x = 1). A charge's relaxation energy is its energy at the other's structure above its own minimum. Its phonon energy is from the cell's curvature along Q about that minimum, and its Huang–Rhys factor counts the phonons in its relaxation. A barrier on the curves is the least classical energy at which the two states meet, with the carrier at its band's edge. Tunnelling or a crossing off the line can make a real activation energy far lower, and a repulsive centre's field adds to it. Marcus's is (released − λ)²/4λ, for the mean relaxation energy λ, where the two are within twofold. A capture is inverted if it releases more than the final charge's relaxation energy. Light's energies are vertical ones, between the level and that band's edge. They're given where they lie in the gap and both charges keep the carrier on the defect, and don't show that it glows. A width is at half height, for a Gaussian. It takes one vibration along the line for all those in the cell, and so is narrower than they would give wherever soft and stiff ones both take part. A cross-section is for direct capture by many phonons alone, into one final structure, and is the coefficient over √(3kT/m), with the density-of-states mass. It leaves out capture through excited or hydrogen-like states, other vibrations, Auger capture and light, so a real one can be far larger. The carrier is taken to be in its band, though many oxides trap holes by themselves. A host's atom between the sites, with an empty site beside it, has sometimes just swung aside by about 1 Å, with its bonds whole. A small v is a vacancy.", "notes_with_values_in_HSE06_unless_they_name_another_method": ["Some of these results are doubtful; see the notes after them."], "band_gap_eV": {"HSE06": 5.29, "DD-r²SCAN": 5.59, "HISS": 6.02, "r²SCAN": 4.36}, "level_above_valence_band_eV": {"HSE06": 5.21, "DD-r²SCAN": 5.28, "HISS": 5.57, "r²SCAN": 4.68}, "distance_between_the_minima_u½Å": {"HSE06": 2.08, "DD-r²SCAN": 2.04, "HISS": 1.9, "r²SCAN": 2.09}, "longest_move_of_an_atom_Å": {"HSE06": 0.14, "DD-r²SCAN": 0.13, "HISS": 0.13, "r²SCAN": 0.14}, "states": [{"charge": -2, "net_spin_μB": 0, "structure_in_HSE06": "One W lies about midway between a 4-fold site of C and a 4-fold site of C, both empty, with 12 C at 1.76 to 2.63 Å. One C lies 0.78 Å from a 4-fold site of C, with 2 C at 1.30 to 1.34 Å and 1 W at 1.76 Å. Those two atoms are 1.76 Å apart. Of the host's other atoms, these have drawn apart: C–C from 1.54 to 2.39 Å. Only an atom's twelve nearest neighbours are counted, and others may be as near as the last.", "relaxation_energy_eV": {"HSE06": 0.37, "DD-r²SCAN": 0.35, "HISS": 0.26, "r²SCAN": 0.39}, "phonon_energy_meV": {"HSE06": 35, "DD-r²SCAN": 35, "HISS": 33, "r²SCAN": 35}, "Huang_Rhys_factor": {"HSE06": 11.0, "DD-r²SCAN": 10.0, "HISS": 8.0, "r²SCAN": 11.0}}, {"charge": -3, "net_spin_μB": 1, "structure_in_HSE06": "One W lies about midway between a 4-fold site of C and a 4-fold site of C, both empty, with 12 C at 1.75 to 2.68 Å. One C lies 0.81 Å from a 4-fold site of C, with 2 C at 1.30 to 1.33 Å and 1 W at 1.75 Å. Those two atoms are 1.75 Å apart. Of the host's other atoms, these have drawn apart: C–C from 1.54 to 2.40 Å. Only an atom's twelve nearest neighbours are counted, and others may be as near as the last.", "relaxation_energy_eV": {"HSE06": 0.52, "DD-r²SCAN": 0.52, "HISS": 0.5, "r²SCAN": 0.49}, "phonon_energy_meV": {"HSE06": 31, "DD-r²SCAN": 32, "HISS": 34, "r²SCAN": 30}, "Huang_Rhys_factor": {"HSE06": 17.0, "DD-r²SCAN": 16.0, "HISS": 15.0, "r²SCAN": 16.0}}], "electron_capture": {"reaction": "W_C(-2) + e⁻ → W_C(-3)", "centre": "repulsive", "energy_released_eV": {"HSE06": 0.09, "DD-r²SCAN": 0.3, "HISS": 0.45, "r²SCAN": -0.32}, "barrier_rests_on_an_extended_curve_in": "r²SCAN", "barrier_on_the_curves_eV": {"HSE06": 0.09, "DD-r²SCAN": 0.02, "HISS": 0.0}, "Marcus's_barrier_eV": {"HSE06": 0.07, "DD-r²SCAN": 0.01, "HISS": 0.0, "r²SCAN": 0.33}, "absorbed_light_that_frees_the_carrier_eV": {"HSE06": 0.45, "DD-r²SCAN": 0.65, "HISS": 0.71, "r²SCAN": 0.07}, "doubts_on_the_cross_section": "With the coupling at W_C(-2) instead, HSE06 gives 1.8e-22 cm². A point charge overstates the repulsion of so heavy or weakly screened a carrier.", "direct_multiphonon_cross_section_at_300_K_cm²": {"HSE06": 1.2e-23, "DD-r²SCAN": 2.4e-22, "HISS": 6.1e-22}, "its_range_among_the_hybrids_in_decades": 1.7, "in_HSE06": {"coupling_eV_per_u½Å": 0.0085, "coupling_taken_at": "W_C(-3)", "Sommerfeld_factor_at_300_K": 1.8e-06, "coefficient_at_300_K_cm³_per_s": 2.1e-16, "cross_section_cm²": {"150 K": "under 1e-24", "450 K": 1.8e-22}, "its_activation_energy_near_300_K_eV": 0.19}}, "hole_capture": {"reaction": "W_C(-3) + h⁺ → W_C(-2)", "centre": "attractive", "energy_released_eV": {"HSE06": 5.21, "DD-r²SCAN": 5.28, "HISS": 5.57, "r²SCAN": 4.68}, "barrier_on_the_curves_eV": {"HSE06": "not found, as the level stops moving", "DD-r²SCAN": "not found, as the level stops moving", "HISS": "not found, as the level stops moving", "r²SCAN": "not found, as the level stops moving"}, "Marcus's_barrier_eV": {"HSE06": "over 2.5", "DD-r²SCAN": "over 2.5", "HISS": "over 2.5", "r²SCAN": "over 2.5"}, "emitted_light_eV": {"HSE06": 4.84, "DD-r²SCAN": 4.94, "HISS": 5.31, "r²SCAN": 4.29}, "its_width_at_0_K_eV": {"HSE06": 0.11, "DD-r²SCAN": 0.11, "HISS": 0.09}, "no_cross_section": "The curves give none."}, "agreement_between_methods": {"the_level_lies": {"in the gap's upper half": "HSE06, DD-r²SCAN and HISS", "outside the gap": "r²SCAN"}, "the_electron's_capture_is": {"not inverted": "HSE06, DD-r²SCAN, HISS and r²SCAN"}, "the_hole's_capture_is": {"inverted": "HSE06, DD-r²SCAN, HISS and r²SCAN"}, "range_of_λ_among_the_hybrids_as_percent_of_its_mean": 15}, "atoms_in_HSE06": {"orbital_that_takes_the_carrier": "By Löwdin's projections at x = 0.5 and one k-point, which can make like atoms differ, it has 69% on W1 (mostly d), and 3% on the half of the atoms that is furthest from the defect.", "bonds_and_near_distances_that_change_most_Å_from_-2_to_-3": ["C7–W1 2.499 → 2.679", "C8–W1 2.514 → 2.689", "C12–W1 2.885 → 2.737", "C9–W1 2.861 → 2.719", "C11–W1 2.792 → 2.702", "C10–W1 2.770 → 2.685"], "columns": "atom | place at x = 0, in Å from the defect's middle | move to x = 1, in Å | moments at x = 0 and 1, in μB", "nearest_atoms": ["C1 | 0.23 0.75 0.39 | -0.01 0.03 0.02 | 0.00 -0.03", "W1 | -0.23 -0.75 -0.39 | -0.10 0.09 -0.01 | 0.00 0.72", "C2 | 1.43 0.48 -0.03 | -0.03 0.00 -0.01 | 0.00 0.00", "C3 | -0.20 1.75 1.17 | 0.00 0.02 0.03 | 0.00 0.00", "C4 | 1.04 -1.20 -1.86 | 0.01 -0.06 0.07 | 0.00 0.02", "C5 | -0.98 0.75 1.98 | 0.00 0.00 0.02 | 0.00 0.00", "C6 | 0.13 -2.07 1.09 | 0.06 -0.01 -0.06 | 0.00 0.02", "C7 | 1.87 -2.02 -0.82 | 0.03 -0.05 -0.01 | 0.00 0.02", "C8 | 0.96 -2.91 0.10 | 0.04 -0.03 0.00 | 0.00 0.02", "C9 | -1.81 1.60 -0.81 | 0.02 0.00 0.00 | 0.00 0.02", "C10 | -1.78 -0.22 -2.62 | 0.02 0.01 -0.01 | 0.00 0.01", "C11 | -2.65 -1.14 -1.74 | 0.01 0.00 0.00 | 0.00 0.01", "C12 | -2.67 0.71 0.10 | 0.01 -0.01 0.01 | 0.00 0.02"]}, "curves_in_HSE06": {"columns": "x | Q in u½Å | the cell's energy in eV above its own minimum, of W_C(-2) | of W_C(-3). Brackets mark a point that the curve leaves out, as one charge's electrons are changing their state there or before it, and a dash one that wasn't obtained.", "points": ["-1.81 | -3.77 | 2.607 | –", "-1.36 | -2.82 | 1.410 | (2.920)", "-0.92 | -1.91 | 0.618 | (1.969)", "-0.50 | -1.05 | 0.175 | 1.211", "0.00 | 0.00 | 0.000 | 0.524", "0.25 | 0.52 | 0.036 | 0.290", "0.50 | 1.04 | 0.130 | 0.127", "0.75 | 1.56 | 0.253 | 0.032", "1.00 | 2.08 | 0.367 | 0.000", "1.53 | 3.17 | 0.461 | 0.144", "2.07 | 4.29 | 0.575 | 0.623", "2.57 | 5.33 | (0.980) | 1.417", "3.08 | 6.40 | – | 2.604"]}, "host_crystal": {"primitive_cell_Å": ["0.0000 1.7799 -1.7799", "-1.7799 -1.7799 0.0000", "0.0000 1.7799 1.7799"], "supercell_matrix": [[-3, 0, 3], [-3, 0, -3], [-3, -6, -3]], "nearest_image_Å": 10.7, "means_over_directions_in_r²SCAN": {"optical_permittivity": 5.78, "static_permittivity": 5.78}, "masses_of_one_band_and_valley_in_HSE06": {"electron": {"density_of_states": 0.48, "harmonic_mean": 0.37}, "hole": {"density_of_states": 0.61, "harmonic_mean": 0.33}}}, "notes_on_the_results": {"notes_with_values_in_HSE06_unless_they_name_another_method": ["In HSE06, DD-r²SCAN, HISS and r²SCAN the charge correction of W_C(-3) is large or fits poorly, so the level is less sure.", "In HSE06, DD-r²SCAN, HISS and r²SCAN the level stops moving along the line before it reaches the valence band. An excited state, which an extended curve may follow, or other motions could still take it there, so this doesn't show that holes are captured slowly.", "In r²SCAN the level lies outside the gap, so one of the two charges would give up its carrier to a band.", "In r²SCAN the curves leave out one or more points at or between the minima, from where the energy or slope breaks from their trend, so barriers beyond that are less sure."]}, "run_times": ["HSE06 relaxation and search for lower electronic states in our DFT code, 3 runs (216 atoms): 24 to 25 s each on one H100.", "HSE06 in our DFT code: both charges' relaxations, the points of both curves, and the searches for lower electronic states (216 atoms): 171 s on one H100.", "HSE06 relaxation of the perfect supercell, and band edges in the primitive cell, in our DFT code (216 atoms): 9 s on one H200.", "HSE06 electron–phonon couplings with the band edges in our DFT code (216 atoms): 102 s on one H100.", "DD-r²SCAN in our DFT code: both charges' relaxations, the points of both curves, and the searches for lower electronic states (216 atoms): 193 s on one H100.", "DD-r²SCAN relaxation of the perfect supercell, and band edges in the primitive cell, in our DFT code (216 atoms): 15 s on one H200.", "HISS in our DFT code: both charges' relaxations, the points of both curves, and the searches for lower electronic states (216 atoms): 241 s on one H100.", "HISS relaxation of the perfect supercell, and band edges in the primitive cell, in our DFT code (216 atoms): 27 s on one H200.", "r²SCAN in our DFT code: both charges' relaxations, the points of both curves, and the searches for lower electronic states (216 atoms): 895 s on 32 vCPUs (AMD EPYC 9755).", "r²SCAN relaxation of the perfect supercell, and band edges in the primitive cell, in our DFT code (216 atoms): 27 s on 32 vCPUs (Intel Xeon)."]}